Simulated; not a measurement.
{"formula": "AlV3O9", "space_group": "C2/c", "property": "point defect", "of": {"defect": "interstitial O"}, "method": {"name": "HSE06 supercell at one k-point, with the atoms held where r²SCAN left them after a search in PBEsol, and corrected for its size", "program": "VASP 6.6.1, with our DFT code for the band gap and the permittivities, and pydefect 0.10.1 for the correction"}, "notes": ["Charges from +2 to −2 were calculated, in a supercell of 78 atoms whose images lie 9.8 Å apart. There, at one mean-value k-point, away from Γ, VASP relaxed 16 defect structures with PBEsol, and then, with r²SCAN, the best at each charge that the defect held. A relaxation stops, often at its first step in the second functional, once it is predicted to gain under 4 meV more in the first or 8 meV in the second, and that gain is counted. One that runs out of steps may have up to 50 meV left. The size correction (after Kumagai and Oba) uses a static permittivity of 8.2 to 9.3 by axis.", "VASP then ran HSE06 on six of the defect's structures and on the perfect cell, with the atoms held. Those are the states that were stable in r²SCAN or might become so, and the hybrid hasn't tested any other charge. The valence-band top is the perfect cell's highest level, moved by r²SCAN's step from its k-point to the true top, and the gap of 3.9 eV is HSE06's by our DFT code.", "Each charge's spin was chosen at a k-point that splits degenerate levels, and in PBEsol unless another came close there, so a higher one may be the true one. Only its likeliest places were calculated, so a lower one may have been missed. Only the nearest neighbours are listed, so longer bonds may be left out.", "The remaining notes are on the crystal's structure and ground state.", "In our tests on thirteen oxides of pentavalent V, the gap in r²SCAN was from 13% narrower than the measured one to 30% wider, and more often wider."], "caution": "Some of these results are doubtful; see the notes after them.", "structure": {"cell": {"a": 13.834, "b": 6.854, "c": 9.838, "beta": 125.85}, "sites": [["Al", "4c", 0.25, 0.25, 0], ["V", "4e", 0, 0.4858, 0.25], ["V", "8f", 0.1248, 0.1031, 0.1823], ["O", "4a", 0, 0, 0], ["O", "8f", 0.0734, 0.3337, 0.1939], ["O", "8f", 0.1033, 0.3762, 0.9076], ["O", "8f", 0.1693, 0.0355, 0.8476], ["O", "8f", 0.2333, 0.1294, 0.1586]], "relaxed_in": "r²SCAN", "starting_structure": "a calculated one from the Alexandria database"}, "values": {"host_band_gap_eV": 3.9, "stable_charges": [2, 1, 0, -2], "transition_levels": [{"charges": "+2/+1", "above_valence_band_eV": 0.19, "below_conduction_band_eV": 3.71}, {"charges": "+1/0", "above_valence_band_eV": 1.9, "below_conduction_band_eV": 2.0}, {"charges": "0/-2", "above_valence_band_eV": 2.38, "below_conduction_band_eV": 1.52}]}, "ground_state": {"method": "r²SCAN", "program": "our DFT code", "energy_above_hull_meV_per_atom": 7, "magnetic_order": "none"}, "notes_on_the_results": {"notes": ["As the Fermi level rises through the gap, the defect's charge goes from +2 to +1, then 0, then −2. (+2/+1) lies 0.19 eV above the valence-band top and 3.71 eV below the conduction-band bottom. (+1/0) lies 1.90 eV above the valence-band top and 2.00 eV below the conduction-band bottom. (0/−2) lies 2.38 eV above the valence-band top and 1.52 eV below the conduction-band bottom. It takes more than one electron at once (negative U), and there the charge −1 lies 0.67 eV higher.", "Counting from the valence-band top, the study from r²SCAN's energies, in the same gap, has (+2/+1) at 0.01 eV; (+1/0) at 1.81 eV; (0/−2) at 2.26 eV.", "At a charge of −2, it has 2 V at 1.73 to 1.93 Å, and one V atom has moved 0.9 Å towards it. At a charge of 0, it has 1 O at 1.48 Å, and one O atom has moved 0.8 Å away from it. At a charge of +1, with one unpaired electron and 92% of the atoms' spin on two O, it has 1 O at 1.34 Å. At a charge of +2, it has 2 O at 1.45 to 1.48 Å.", "At a charge of +2, HSE06 leaves a force of 1.4 eV/Å, net of any in the perfect cell, on an atom, so that state might gain up to some tenths of an eV by relaxing.", "That near the valence-band top, and at so high a charge, (+2/+1) may not lie in the gap at all, given the error of the correction for the cell's size.", "In the study in r²SCAN, the last hole at a charge of +2 is bound hardly more deeply, if at all, than one that traps itself in the perfect crystal, which gains 0.43 eV with its self-interaction avoided. So it may belong or pass to the host, and that charge may not be stable. In such a compound of V, HSE06's gap may be too wide as well as too narrow, and the levels' depths err with it."], "on_the_method": {"known_error": "This sort of defect wasn't checked systematically, but donors' levels deeper than 0.1 eV were 0.3 eV from measured ones on average, and anion vacancies' 0.5 eV."}}, "run_times": {"this_property": ["Our DFT code, r²SCAN single point (26 atoms, 30 k-points): 6 s on 4 vCPUs (AMD EPYC 9R45).", "Our DFT code, HSE06 single point with band energies (26 atoms, 30 k-points, bands at 2 k-points): 2.6 min on 16 vCPUs (AMD EPYC).", "Our DFT code, r²SCAN single point with band energies (26 atoms, 60 k-points, bands at 4 k-points): 9 s on 16 vCPUs (AMD EPYC).", "Our DFT code, r²SCAN DFPT Γ-point phonons, permittivity and Born charges with their ground state (26 atoms, 45 k-points, further k-points of its own for the field's response): 61 s on 16 vCPUs (AMD EPYC).", "pydefect, finite-size charge corrections, 29 runs: 1 to 4 s each on 4 vCPUs, summing to 77 s.", "Its runs, timed or not, include those on the perfect crystal, and the semilocal search for the defect's structures."]}}